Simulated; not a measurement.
{"title": "H₂O breaking the last Si–Ge back bond of (*Ge)SiHCl₂, on Ge(111), with one H on each top Ge atom", "sort": "cleavage of the last back bond", "process": "chemical etching, by neutral molecules or atoms in a vacuum, with no ions, light or solvent", "equation": "(*Ge)SiHCl₂ + H₂O(g) → *GeH + SiHCl₂(OH)(g)", "notation": "A star marks an atom that is bound to the rest of the solid, a dot a dangling bond, and (g) one molecule or atom in the gas.", "surface": "Ge(111), with one H on each top Ge atom. In place of one H, a further Si atom with H, Cl and Cl was bound to the surface.", "molecules": ["H₂O, water"], "series": [{"series": "A molecule breaks one of a surface atom's bonds (the proton's relay: none; the surface: Ge(111), with one H on each top Ge atom; the site: 1; the bond: to *Ge (a back bond); the atom's end groups: HCl₂; the atom's bonds to the solid: 1; the added atom: Si)", "what_changes": "the etchant", "here": "H₂O"}, {"series": "A molecule breaks one of a surface atom's bonds (the etchant: H₂O; the proton's relay: none; the surface: Ge(111), with one H on each top Ge atom; the site: 1; the bond: to *Ge (a back bond); the atom's bonds to the solid: 1; the added atom: Si)", "what_changes": "the atom's end groups", "here": "HCl₂"}], "method": {"slab": "The slab was cut from the bulk crystal, with 3 bilayers and an H-capped back. The lowest bilayer and its H are held. For this record DFT relaxed all but the 27 held atoms of the slab's 75 (Ge₅₄SiH₁₈Cl₂), in a periodic cell of 12.00 by 12.00 Å at 120° (1.25 nm²) that is 27.5 Å high. The cell's sides and the held atoms' places were set beforehand, with our DFT code, another plane-wave PAW code.", "dft": "Plane-wave PAW DFT in VASP 6.6.1, with a cutoff of 500 eV, a 2×2 mesh of k-points shifted from Γ by 0.5 and 0.5 of a step, Gaussian smearing of 0.01 eV and a dipole correction. Each gas is one molecule in a box, at the same cutoff. The PAW datasets are VASP's Cl_h, Ge_GW, Ge_d, H_GW, O_GW_new and Si, whose projectors are applied in real space on slabs. Of an element's two, the one with the d shell as valence is for its atoms in the bonds that the search named, those that leave, those bound to N, O or F before the step, and a gas's. Structures were converged on r²SCAN+rVV10's own forces, to 0.045 eV/Å unless a doubt says otherwise, by our optimiser, in which a learned potential only chooses the next point. Each energy is then a single point from a fresh start, with its total moment held at a whole number. Where a closed shell on a slab had orbitals that polarise easily, or a narrow gap, a start with opposed moments was tried too, and a triplet if that won, if the gap was narrow or, in r²SCAN+rVV10, if one atom had filled and empty levels close together. A molecule with a small gap was tried at other total moments. Other methods began from r²SCAN+rVV10's moments, and on a slab kept an open shell's total. The lowest state is given, and that search can miss a lower one. The values in HSE06-D3(BJ), rev-vdW-DF2 and RPBE are such single points on r²SCAN+rVV10's structures, and not those methods' own minima or saddles. RPBE has no dispersion term, so can put a state that dispersion binds, as it does a large adsorbed molecule, far too high. Short launches in RPBE start each run, seed its spins, and print the charges of r²SCAN+rVV10's orbitals, which they then hold still. Their energies and forces, of which VASP can warn, aren't used. HSE06's exact exchange is on VASP's coarser grid (PRECFOCK = Fast), which by an estimate puts about 1% of such cases off by 0.02 to 0.05 eV, or over 10% of a small value.", "search": "Paths were searched with the potential PET-MAD (PET-MAD-S 1.6, learned from r²SCAN without spin), with D3(BJ) added. From 1 choice of reacting atoms it relaxed 112 poses with the bonds half made, tried to climb from 16 of them to saddles, and drove the bonds from 10 other starts, and found 25 paths, repeats included. 5 of the lowest paths were then tried in DFT. The record gives one that runs downhill from the gas if there is one, and otherwise the lowest, preferring those without side reactions. Each saddle has a negative curvature in DFT, and was followed down on both sides. A lower path, or another reaction altogether, may exist. Any barrier between the gas and the path's start wasn't searched for in DFT. Beside those counts, a second search from 40 new starts, with another learned potential, offered DFT two further paths. The lowest product was also sought by a second search, from new starts.", "clusters": "A value “on a cluster” is the slab's in HSE06-D3(BJ), plus the named method's less HSE06-D3(BJ)'s on H12Cl2Ge4OSi, which is cut from each structure around the reacting atoms, with H on its 9 cut bonds. A gas is its own cluster. Those runs are PySCF's, all-electron and scalar-relativistic (X2C), with density fitting and no counterpoise correction. The functionals are in x2c-TZVPPall with added diffuse functions, and the VV10 and rVV10 terms are evaluated on densities that were converged without them. Whatever the cluster leaves out, such as most of a molecule's binding by dispersion, stays the hybrid's. As a test of the cut, the change from r²SCAN+rVV10 to HSE06-D3(BJ) in the barrier differs by 0.03 eV between cluster and slab, or 2% of that value. In six steps of deposition, ωB97M-V's values on a cluster lay a mean 0.07 eV (6%) from its values on the whole slab in our DFT code, mostly binding more, and 0.19 eV (25%) for one adsorption.", "zero_point_terms": "They are harmonic, from the vibrations of 11 atoms at and around the reacting bonds, with all the others held. DFT's are from central differences of 0.03 Å, which soften the turning of an X–H, so that a free H₂'s or HF's reads up to about 200i cm⁻¹. "}, "known_errors": ["Where 17 saddles from the same search were set against experiments, mostly for small molecules on silicon and metals, r²SCAN+rVV10's energy from the gas was off by 0.38 eV on average (70% of their mean size), and too low in 16. Against seven measured activation energies of eliminations from silanes, halodisilanes and germanes in the gas, r²SCAN+rVV10 with zero-point terms was off by 0.18 eV on average (8%), and missed our mark on the changes between like reactions (0.28 eV off, or about 100% of their mean size). On those molecules ωB97M-V (7%) and CCSD(T) (5%) met our marks. The highest step of one atom's removal didn't predict the measured activation energies of eight whole etches of Si and SiO₂, and missed our mark. Three of those, all by halogens or their atoms, had a stage for which no path to a stable product was found, and the other five were off by 0.8 eV on average (about 80%). These checks, and any counts of repeated searches, are from calculations in our DFT code, another code. The quickest 26 of 28 steps that were searched afresh in both codes had the same sort of outcome, though in one a search found only a part of the path. Their r²SCAN+rVV10 barriers and other energies differed by a mean 0.018 eV (under 2%), and by at most 0.05 eV but for two reaction energies (0.13 and 0.28 eV), whose searches probably found different products. The other 2 weren't compared.", "In a random 44 steps with a whole barrier, a harder search from another seed moved that by a mean 0.04 eV (3%), and lowered no highest saddle by over 0.05 eV, but in two it found only a barrier 0.3 or 0.5 eV (5 or 48%) higher. Of eight with a partial or stray path, it lowered one by 1.05 eV (75% of those barriers' mean). Of 11 with no barrier, it gave a saddle in one. ", "Energies are electronic ones, extrapolated to no smearing, with no zero-point, thermal or entropy terms and no spin–orbit coupling. They hold for this slab and coverage, and the slab's size wasn't varied for this case."], "reacting_bonds": {"mechanism_searched": "The reacting Si atom gains OH, and the Ge atom from which it parts gains H.", "site_and_mechanism": "directly", "bonds_to_form": ["Si72–O76", "Ge46–H77"], "bonds_to_break": ["O76–H77", "Si72–Ge46"]}, "outcome": "One saddle was found on the path.", "values": [{"quantity": "barrier", "definition": "The energy of the saddle less that of the path's start.", "eV": {"r²SCAN+rVV10": 1.27, "HSE06-D3(BJ)": 1.41, "rev-vdW-DF2": 1.2, "RPBE": 1.23, "ωB97M-V on a cluster": 1.43}, "agreement": "The slab's 3 methods with dispersion span 0.21 eV, or 17% of r²SCAN+rVV10's value.", "zero_point_term_to_add_eV": {"r²SCAN+rVV10": -0.02}}, {"quantity": "saddle's energy from the gas", "definition": "The energy of the saddle less that of the reactants apart. It's negative where the saddle lies below the gas's level.", "eV": {"r²SCAN+rVV10": 1.06, "HSE06-D3(BJ)": 1.22, "rev-vdW-DF2": 1.02, "RPBE": 1.29, "ωB97M-V on a cluster": 1.26}, "agreement": "The slab's 3 methods with dispersion agree on the sign, and span 0.20 eV, or 19% of r²SCAN+rVV10's value. RPBE, without dispersion, has the same sign as r²SCAN+rVV10.", "zero_point_term_to_add_eV": {"r²SCAN+rVV10": 0.02}}, {"quantity": "reverse barrier", "definition": "The energy of the saddle less that of the path's end.", "eV": {"r²SCAN+rVV10": 1.91, "HSE06-D3(BJ)": 1.84, "rev-vdW-DF2": 1.71, "RPBE": 1.92, "ωB97M-V on a cluster": 2.06}, "agreement": "The slab's 3 methods with dispersion span 0.20 eV, or 10% of r²SCAN+rVV10's value.", "zero_point_term_to_add_eV": {"r²SCAN+rVV10": 0.03}}, {"quantity": "largest rise", "definition": "Each method's own largest rise from one state to a later one, between the reactants and the products, among the states that it calculated. In r²SCAN+rVV10 it's from the path's start to the saddle.", "eV": {"r²SCAN+rVV10": 1.27, "HSE06-D3(BJ)": 1.41, "rev-vdW-DF2": 1.2, "RPBE": 1.29, "ωB97M-V on a cluster": 1.43}, "agreement": "The slab's 3 methods with dispersion span 0.21 eV, or 17% of r²SCAN+rVV10's value.", "zero_point_term_to_add_eV": {"r²SCAN+rVV10": -0.02}}, {"quantity": "adsorption energy", "definition": "The energy of the path's start less that of the reactants apart. It's negative where the gas binds, before it reacts. Only places near the reacting sites were searched.", "eV": {"r²SCAN+rVV10": -0.2, "HSE06-D3(BJ)": -0.19, "rev-vdW-DF2": -0.19, "RPBE": 0.05, "ωB97M-V on a cluster": -0.17}, "agreement": "The slab's 3 methods with dispersion agree on the sign, and span 0.01 eV, or 5% of r²SCAN+rVV10's value. RPBE, without dispersion, has the opposite sign to r²SCAN+rVV10.", "zero_point_term_to_add_eV": {"r²SCAN+rVV10": 0.04}}, {"quantity": "reaction energy", "definition": "The energy of the products apart less that of the reactants apart. It's negative where the step releases energy. The surface after was relaxed from this path's end, and may not be in its lowest form.", "eV": {"r²SCAN+rVV10": -0.61, "HSE06-D3(BJ)": -0.29, "rev-vdW-DF2": -0.46, "RPBE": -0.87, "ωB97M-V on a cluster": -0.51}, "agreement": "The slab's 3 methods with dispersion agree on the sign, and span 0.32 eV, or 52% of r²SCAN+rVV10's value. RPBE, without dispersion, has the same sign as r²SCAN+rVV10.", "zero_point_term_to_add_eV": {"r²SCAN+rVV10": -0.01}}, {"quantity": "reaction energy before anything leaves", "definition": "The energy of the path's end less that of the reactants apart.", "eV": {"r²SCAN+rVV10": -0.84, "HSE06-D3(BJ)": -0.61, "rev-vdW-DF2": -0.69, "RPBE": -0.64, "ωB97M-V on a cluster": -0.81}, "agreement": "The slab's 3 methods with dispersion agree on the sign, and span 0.23 eV, or 27% of r²SCAN+rVV10's value. RPBE, without dispersion, has the same sign as r²SCAN+rVV10.", "zero_point_term_to_add_eV": {"r²SCAN+rVV10": 0.0}}, {"quantity": "desorption energy of what leaves", "definition": "The energy of the products apart less that of the path's end. It includes the surface's relaxation afterwards, and no barrier to it was searched for.", "eV": {"r²SCAN+rVV10": 0.23, "HSE06-D3(BJ)": 0.33, "rev-vdW-DF2": 0.23, "RPBE": -0.23, "ωB97M-V on a cluster": 0.3}, "agreement": "The slab's 3 methods with dispersion agree on the sign, and span 0.10 eV, or 43% of r²SCAN+rVV10's value. RPBE, without dispersion, has the opposite sign to r²SCAN+rVV10.", "zero_point_term_to_add_eV": {"r²SCAN+rVV10": -0.01}}], "rate_constants": {"about": "log₁₀ of rates in s⁻¹ over one saddle at one site, by harmonic transition-state theory. Each takes its method's energies, and r²SCAN+rVV10's quantum vibrations of the atoms that the zero-point terms cover, with those under 50 cm⁻¹ raised to that. The spread is that of the methods with dispersion. It isn't the whole error, since tunnelling, other paths, anharmonic motion and the other atoms' entropy are left out. None is given where a barrier is too low for the theory, or from a molecule that the method binds by under 3kT. They haven't been checked against measurements, and aren't rates of growth or etching.", "tables": [{"of": "From the gas over the saddle. It's for a free site and an ideal gas at 1 Torr, and holds while adsorbed molecules mostly desorb again. None is given where they would mostly fill the site.", "rates": [{"celsius": 25, "log10_per_second": {"r²SCAN+rVV10": -16.0, "HSE06-D3(BJ)": -18.7, "rev-vdW-DF2": -15.2, "RPBE": -19.7, "ωB97M-V on a cluster": -19.3}, "spread_in_decades": 4.1}, {"celsius": 250, "log10_per_second": {"r²SCAN+rVV10": -8.3, "HSE06-D3(BJ)": -9.8, "rev-vdW-DF2": -7.8, "RPBE": -10.4, "ωB97M-V on a cluster": -10.1}, "spread_in_decades": 2.3}, {"celsius": 600, "log10_per_second": {"r²SCAN+rVV10": -4.0, "HSE06-D3(BJ)": -5.0, "rev-vdW-DF2": -3.8, "RPBE": -5.3, "ωB97M-V on a cluster": -5.2}, "spread_in_decades": 1.4}]}, {"of": "From the path's start over the saddle. The molecule can desorb instead, so this doesn't rank gases by how readily they react.", "rates": [{"celsius": 25, "log10_per_second": {"r²SCAN+rVV10": -10.1, "HSE06-D3(BJ)": -12.6, "rev-vdW-DF2": -9.1, "RPBE": null, "ωB97M-V on a cluster": -12.9}, "spread_in_decades": 3.8}, {"celsius": 250, "log10_per_second": {"r²SCAN+rVV10": -1.4, "HSE06-D3(BJ)": -2.8, "rev-vdW-DF2": -0.8, "RPBE": null, "ωB97M-V on a cluster": null}}]}, {"of": "Backwards from the path's end over the saddle. The molecule can desorb instead, so this doesn't rank gases by how readily they react.", "rates": [{"celsius": 25, "log10_per_second": {"r²SCAN+rVV10": -20.9, "HSE06-D3(BJ)": -19.7, "rev-vdW-DF2": -17.5, "RPBE": null, "ωB97M-V on a cluster": -23.5}, "spread_in_decades": 6.0}, {"celsius": 250, "log10_per_second": {"r²SCAN+rVV10": -6.9, "HSE06-D3(BJ)": -6.2, "rev-vdW-DF2": -4.9, "RPBE": null, "ωB97M-V on a cluster": -8.4}, "spread_in_decades": 3.5}, {"celsius": 600, "log10_per_second": {"r²SCAN+rVV10": null, "HSE06-D3(BJ)": 1.0, "rev-vdW-DF2": null, "RPBE": null, "ωB97M-V on a cluster": -0.4}}]}]}, "notes": ["A separate search over sites and conformers found no product of this equation alone that lies more than 0.05 eV below this path's."], "states": {"about": "All of these are r²SCAN+rVV10's, unless a key names another method. An atom's number is its place in the cell, and a bonded neighbour is any atom within about 1.3 times the sum of the covalent radii, which at a saddle can be a mere contact. Energies count from the surface before the step, with any arriving gas far away. An imaginary wavenumber is from DFT's curvature along a direction that the optimiser's model gave, so its size is roughly a lower limit. Stiff vibrations are the harmonic ones above 1300 cm⁻¹, of the atoms around the reacting bonds alone. A slab's gap and edges are those of the whole thin slab at its k-points, surface states and underside included, so they aren't the material's own. Those points omit Γ, so they can overstate even the slab's gap, and serve only to compare states. Where a molecule has no bound empty level, its LUMO is a state of its box. The dipole is the whole cell's, and is positive where its positive end is on top. Bader's charges are left out where their basins were doubtful, and on a slab with covalent bonds between like atoms, where their signs can mislead. Hirshfeld's are on another scale, and are usually several times smaller. ", "in_order": [{"state": "the surface before the step", "is": "a minimum", "lengths_Å": {"Si72–Ge46": 2.37}, "stiff_vibrations_per_cm": [2217], "bonded_neighbours_Å": {"Ge46": "Si72 2.37, Ge40 2.44, Ge39 2.44, Ge37 2.45", "Si72": "H73 1.48, Cl75 2.05, Cl74 2.05, Ge46 2.37"}, "hirshfeld_charges_e": {"Ge46": -0.02, "Si72": 0.26}, "gap_eV": {"r²SCAN+rVV10": 1.49, "HSE06-D3(BJ)": 1.82}, "band_edges_from_the_vacuum_eV": {"r²SCAN+rVV10": {"highest_filled": -4.91, "lowest_empty": -3.42}, "HSE06-D3(BJ)": {"highest_filled": -5.11, "lowest_empty": -3.29}}, "dipole_e_Å": -0.15}, {"state": "the arriving gas", "is": "a molecule of H₂O", "lengths_Å": {"O76–H77": 0.96}, "stiff_vibrations_per_cm": [1629, 3778, 3882], "bonded_neighbours_Å": {"O76": "H77 0.96, H78 0.96", "H77": "O76 0.96"}, "hirshfeld_charges_e": {"O76": -0.31, "H77": 0.15}, "homo_lumo_gap_eV": {"r²SCAN+rVV10": 7.19, "HSE06-D3(BJ)": 7.95}}, {"state": "the path's start", "is": "a minimum", "energy_eV": -0.2, "lengths_Å": {"Si72–O76": 4.43, "Ge46–H77": 5.83, "O76–H77": 0.96, "Si72–Ge46": 2.37}, "stiff_vibrations_per_cm": [1632, 2218, 3735, 3840], "bonded_neighbours_Å": {"Ge46": "Si72 2.37, Ge40 2.44, Ge39 2.45, Ge37 2.45", "Si72": "H73 1.48, Cl74 2.05, Cl75 2.07, Ge46 2.37", "O76": "H77 0.96, H78 0.97", "H77": "O76 0.96"}, "hirshfeld_charges_e": {"Ge46": -0.02, "Si72": 0.26, "O76": -0.28, "H77": 0.15}, "gap_eV": {"r²SCAN+rVV10": 1.49, "HSE06-D3(BJ)": 1.82}, "dipole_e_Å": -0.07}, {"state": "the saddle", "is": "a saddle", "energy_eV": 1.06, "lengths_Å": {"Si72–O76": 1.79, "Ge46–H77": 2.13, "O76–H77": 1.04, "Si72–Ge46": 3.02}, "angles_deg": {"H77–O76–Si72": 99, "Ge46–Si72–O76": 72, "O76–H77–Ge46": 141, "Si72–Ge46–H77": 47}, "imaginary_wavenumber_per_cm": 216, "stiff_vibrations_per_cm": [1370, 2290, 2494, 3401], "bonded_neighbours_Å": {"Ge46": "Ge39 2.45, Ge37 2.46, Ge40 2.48", "Si72": "H73 1.46, O76 1.79, Cl74 2.02, Cl75 2.07", "O76": "H78 0.99, H77 1.04, Si72 1.79", "H77": "O76 1.04"}, "hirshfeld_charges_e": {"Ge46": -0.08, "Si72": 0.37, "O76": -0.13, "H77": 0.1}, "gap_eV": {"r²SCAN+rVV10": 1.47, "HSE06-D3(BJ)": 1.8}, "dipole_e_Å": 0.14}, {"state": "the path's end", "is": "a minimum", "energy_eV": -0.84, "lengths_Å": {"Si72–O76": 1.62, "Ge46–H77": 1.54, "O76–H77": 2.76, "Si72–Ge46": 4.2}, "stiff_vibrations_per_cm": [2061, 2312, 3824], "bonded_neighbours_Å": {"Ge46": "H77 1.54, Ge39 2.43, Ge40 2.44, Ge37 2.44", "Si72": "H73 1.46, O76 1.62, Cl75 2.04, Cl74 2.04", "O76": "H78 0.96, Si72 1.62", "H77": "Ge46 1.54"}, "hirshfeld_charges_e": {"Ge46": 0.05, "Si72": 0.39, "O76": -0.27, "H77": -0.07}, "gap_eV": {"r²SCAN+rVV10": 1.49, "HSE06-D3(BJ)": 1.82}, "dipole_e_Å": -0.07}, {"state": "the surface after the step", "is": "a minimum", "lengths_Å": {"Ge46–H77": 1.54}, "stiff_vibrations_per_cm": [2037], "bonded_neighbours_Å": {"Ge46": "H77 1.54, Ge39 2.44, Ge40 2.44, Ge37 2.44", "H77": "Ge46 1.54"}, "hirshfeld_charges_e": {"Ge46": 0.05, "H77": -0.06}, "gap_eV": {"r²SCAN+rVV10": 1.49, "HSE06-D3(BJ)": 1.82}, "band_edges_from_the_vacuum_eV": {"r²SCAN+rVV10": {"highest_filled": -4.69, "lowest_empty": -3.2}, "HSE06-D3(BJ)": {"highest_filled": -4.87, "lowest_empty": -3.05}}, "dipole_e_Å": 0.0}, {"state": "the leaving gas", "is": "a molecule of SiH₂OCl₂", "lengths_Å": {"Si72–O76": 1.62}, "stiff_vibrations_per_cm": [2317, 3840], "bonded_neighbours_Å": {"Si72": "H73 1.46, O76 1.62, Cl74 2.04, Cl75 2.04", "O76": "H78 0.96, Si72 1.62"}, "hirshfeld_charges_e": {"Si72": 0.41, "O76": -0.29}, "homo_lumo_gap_eV": {"r²SCAN+rVV10": 7.65, "HSE06-D3(BJ)": 8.12}}]}, "structures": {"about": "Positions in Å of the reacting groups and the atoms that hold them, with the vacuum along +z. The minima and saddles are r²SCAN+rVV10's. The slab is periodic in its plane, so two bonded atoms may be printed a cell apart.", "the path's start": "Ge37 2.00 8.09 14.06; Ge39 4.01 4.61 14.07; Ge40 6.03 8.09 14.11; Ge46 4.01 6.93 14.84; Si72 3.89 6.88 17.21; H73 2.62 6.34 17.74; Cl74 5.41 5.77 18.02; Cl75 4.07 8.79 17.99; O76 7.73 9.00 17.86; H77 7.78 9.93 18.12; H78 6.81 8.76 18.06", "the saddle": "Ge37 2.06 8.05 14.07; Ge39 4.00 4.65 14.09; Ge40 5.93 8.02 14.03; Ge46 3.99 6.89 15.07; Si72 3.48 7.59 17.97; H73 2.30 8.08 17.26; Cl74 3.54 5.64 18.52; Cl75 3.42 8.67 19.73; O76 5.13 8.13 17.56; H77 5.19 7.76 16.59; H78 5.36 9.09 17.57", "the path's end": "Ge37 2.00 8.08 14.10; Ge39 4.00 4.61 14.04; Ge40 6.00 8.08 14.08; Ge46 4.01 6.90 14.85; Si72 2.89 8.58 18.53; H73 1.88 8.05 17.61; Cl74 3.65 7.08 19.68; Cl75 2.02 9.95 19.76; O76 4.06 9.27 17.63; H77 4.03 6.81 16.38; H78 4.89 9.52 18.04"}, "run_times": ["relaxations with the learned potential PET-MAD and D3(BJ) (75 atoms): 49 s on 8 vCPUs (AMD EPYC).", "search for the step's paths with the learned potential PET-MAD and D3(BJ) (78 atoms): 2,040 s on 16 vCPUs (AMD EPYC).", "starts for a second search with the learned potential PET-MAD and D3(BJ) (78 atoms): 180 s on 8 vCPUs (Intel Xeon).", "searches for saddles and their ends with a learned potential, and not DFT (78 atoms): 70 s on one shared H100.", "single points on a second search's paths with the learned potential PET-MAD and D3(BJ) (78 atoms): 84 s on 4 vCPUs (Intel Xeon).", "search for the lowest product with the learned potential PET-MAD and D3(BJ) (78 atoms): 139 s on 16 vCPUs (AMD EPYC).", "first guesses at the step's saddles with the learned potential PET-MAD and D3(BJ) (78 atoms): 199 s on 16 vCPUs (AMD EPYC).", "relaxations with a learned potential, and not DFT (72 atoms): 12 s on one shared H100.", "checks of the proposed structures with the learned potential PET-MAD and D3(BJ) (78 atoms): 26 s on 8 vCPUs (AMD EPYC).", "single points of a molecule or a capped cluster in HSE06-D3(BJ), ωB97M-V, r²SCAN+rVV10, in a triple-zeta basis, in PySCF, 4 runs (17 to 20 atoms): 128 to 167 s each on 16 vCPUs (AMD EPYC).", "single points of a molecule or a capped cluster in HSE06-D3(BJ), ωB97M-V, r²SCAN+rVV10, in a triple-zeta basis, in PySCF, 3 runs (3 to 14 atoms): 12 to 84 s each on 8 vCPUs (AMD EPYC)."]}